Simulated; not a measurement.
{"material": "amorphous SiO₂/largely crystalline HfO₂ with an oxide layer of 50% Lu and 50% Ti", "family": "dipole layers between amorphous silica and largely crystalline hafnia", "design": {"dopant": "Lu", "codopant": "Ti", "share": 50}, "added_cations_1e14_per_cm2": {"Lu": 3.63, "Ti": 3.63}, "method": "Learned potentials made this structure. NEP89 quenched the two films, and PET-MAD relaxed them, and then, with every mass set to 25 u, melted the middle of the stack at 5000 K, held it at 3200 K for 4.5 ps, cooled it to 1400 K in 9 ps and then to 100 K, and relaxed it. r²SCAN at 500 eV (PAW, Γ point, dipole correction) then relaxed it for up to 12 steps, towards 0.12 eV/Å. Atoms tagged 0 stayed where the potentials put them, and those tagged 2 moved as one body. The undoped stacks' and crystalline oxides' values were calculated beforehand in the DFT code, with the same PAW files. A threshold shift is the vacuum step of a blank, which is the same stack with a layer of HfO₂, less this stack's.", "check_against_measurements": "This method missed its check: for six elements, differences between mean shifts were 0.32 V off, where 0.25 was allowed and predicting no change gives 0.44. That supports a large change's direction, and not its size. The other quantities are unchecked. No measured shift was compared for Lu. Measured with Ti alone, in other stacks: about +0.25 V for 1 nm of its oxide (Maeng et al., Applied Physics Letters 96, 082905, 2010).", "limits": "There is no silicon channel, gate metal or fixed charge, and the layer was put at the interface by hand. The potentials have no explicit long-range electrostatics. PET-MAD's energies favour large dipoles more than r²SCAN's do, so it probably exaggerates differences between layers. The slab's free faces can set its gap. The melt's height is fixed by an assumed volume for each oxide, which the added thickness mostly repeats.", "note": "This is one small glass. Its step scatters from glass to glass by 0.6 to 1.2 V, depending on the layer, so only the mean of many is a prediction. A state's shares are as the DFT code divides it among the atoms, and another division would give other shares.", "zero_of_the_shifts": "The blank only adds HfO₂ to HfO₂, which should shift nothing, yet its vacuum step lies 0.26 ± 0.05 V from that of the stack with no layer, for an unknown cause. So the zero of these shifts is unsure by about that much, and those from the blank were mostly more negative than the measured ones. This layer's mean shift is negative from the blank and positive from the stack with no layer, so the calculation doesn't show which way it moves a threshold.", "threshold_shift_of_all_cells_V": {"mean": -0.128, "standard_error": 0.069, "cells": 127, "mean_from_the_stack_with_no_layer": 0.135}, "r2SCAN": {"vacuum_step_hafnia_less_silica_eV": -1.871, "slab_gap_eV": 3.296, "highest_filled_state_shares": {"Si": 0.04, "O": 0.93, "Hf": 0.0, "Ti": 0.0, "Lu": 0.03}, "lowest_empty_state_shares": {"Si": 0.0, "O": 0.21, "Hf": 0.05, "Ti": 0.74, "Lu": 0.0}, "threshold_shift_V": 0.093, "largest_force_left_eV_per_angstrom": 0.116, "dopants": {"Lu": {"effective_coordination_number": 4.83, "oxygen_bond_angstrom": 2.197, "share_of_its_oxygens_on_Si": 0.59, "share_of_its_oxygens_on_Hf": 0.29}, "Ti": {"effective_coordination_number": 4.36, "oxygen_bond_angstrom": 1.869, "share_of_its_oxygens_on_Si": 0.33, "share_of_its_oxygens_on_Hf": 0.5}}, "Si_O_Si_bridges": 40, "oxygens_on_one_Si": 16, "O_O_bonds": 0}, "structure_from_the_learned_potentials": {"cell_angstrom": [10.5, 10.5, 29.0], "elements": "Si O O Si O O O O O O O O O O Si O O O O Si O Si O Si O O O Si O O Si O Si Si O O O O O Si O O Si Si Si Si Si O O O O O O Si Si O O O Si Si Si Si O O O O O O Si Si O O O O O Hf O O Hf Hf O O O Hf Hf O Hf O Hf O O Hf O O O O O O O O O O Hf Hf O Hf O Hf Hf Hf O O Hf O O O O O O O O Hf O O O O O O Hf O O Hf O Hf Hf O Hf O Hf Hf Hf O O O O O O O Ti Ti Ti O O O Ti O Lu O O Lu O Lu O O O Lu", "tags": "0110000011001011011111110101001001100110111010111110011011000011000001101222211212122212221112222212212111211111211122111211212112221111222121221111111111111111111111", "positions_angstrom": [[5.218, 5.362, 7.96], [0.996, 6.43, 11.777], [10.218, 2.013, 9.123], [4.324, 3.213, 6.071], [1.137, 1.319, 5.887], [6.629, 0.207, 6.089], [0.399, 10.289, 8.041], [4.559, 6.758, 7.401], [0.388, 4.466, 9.507], [3.269, 1.949, 12.583], [2.836, 3.386, 5.429], [2.194, 7.564, 6.617], [1.019, 8.356, 9.838], [7.838, 1.337, 8.207], [1.012, 2.999, 9.187], [8.816, 6.166, 9.901], [4.456, 1.588, 6.2], [9.078, 9.17, 9.859], [0.1, 9.218, 15.94], [0.222, 3.02, 15.203], [5.488, 5.49, 9.498], [4.276, 9.985, 9.442], [3.718, 0.824, 10.176], [7.539, 1.097, 12.156], [0.028, 6.51, 5.468], [0.958, 2.878, 16.636], [10.154, 7.907, 7.622], [1.171, 7.957, 11.416], [5.563, 3.87, 5.195], [4.366, 4.037, 7.494], [3.391, 2.21, 11.034], [4.326, 9.26, 6.248], [7.028, 4.199, 5.897], [9.4, 4.937, 9.064], [10.434, 8.84, 12.101], [3.38, 8.829, 8.613], [7.637, 2.713, 6.105], [4.887, 8.999, 10.647], [5.914, 1.314, 12.109], [1.472, 2.885, 6.166], [4.139, 6.409, 11.44], [8.051, 7.634, 12.053], [5.913, 1.89, 13.699], [0.607, 7.782, 6.299], [0.258, 7.69, 15.41], [0.201, 0.11, 6.42], [8.94, 8.923, 11.477], [1.573, 7.266, 14.518], [7.586, 1.784, 13.66], [9.107, 4.36, 18.19], [4.857, 8.161, 13.287], [1.792, 2.91, 7.757], [9.182, 0.542, 6.108], [4.989, 5.078, 10.978], [8.63, 2.15, 9.364], [9.522, 5.233, 7.518], [8.305, 3.738, 9.32], [4.286, 3.624, 10.867], [10.381, 8.952, 8.854], [7.81, 1.194, 6.605], [5.103, 0.162, 6.641], [3.623, 8.076, 7.188], [1.958, 2.63, 10.399], [8.277, 1.67, 10.861], [5.194, 0.178, 8.249], [0.514, 9.245, 5.584], [6.644, 5.122, 7.192], [0.252, 3.848, 5.692], [9.777, 5.136, 5.931], [4.19, 8.024, 11.77], [9.453, 7.078, 14.623], [8.309, 4.967, 5.209], [0.095, 9.709, 20.156], [5.479, 8.443, 21.98], [5.48, 5.724, 21.796], [1.983, 6.978, 23.378], [1.982, 5.725, 21.796], [5.536, 4.712, 18.23], [8.974, 5.873, 19.664], [5.477, 1.723, 23.369], [7.273, 9.774, 20.148], [3.728, 0.43, 23.734], [5.739, 9.81, 18.176], [7.228, 9.56, 22.266], [0.23, 4.316, 22.284], [1.977, 3.198, 21.987], [4.046, 8.675, 18.162], [7.226, 2.87, 23.803], [8.976, 1.723, 23.372], [8.979, 3.201, 21.991], [7.372, 1.835, 19.901], [3.793, 3.592, 18.217], [5.277, 2.184, 18.501], [7.228, 8.124, 23.8], [1.973, 0.474, 21.783], [8.983, 5.729, 21.802], [8.976, 0.476, 21.783], [1.981, 8.445, 21.98], [0.262, 4.644, 20.171], [0.227, 2.869, 23.805], [5.478, 0.472, 21.782], [0.334, 6.943, 16.852], [3.729, 4.313, 22.276], [1.713, 0.408, 19.521], [2.421, 2.173, 18.821], [5.489, 6.004, 19.707], [3.731, 8.126, 23.799], [1.95, 6.012, 19.768], [7.176, 3.241, 18.37], [0.517, 3.3, 18.52], [7.248, 7.158, 20.133], [5.698, 7.37, 18.148], [5.48, 6.976, 23.379], [3.773, 4.626, 20.145], [3.628, 7.16, 19.524], [3.766, 10.166, 19.938], [7.226, 0.428, 23.739], [3.732, 5.681, 23.751], [0.176, 0.318, 17.947], [8.453, 7.018, 18.001], [4.112, 3.716, 16.247], [3.73, 9.561, 22.262], [7.27, 4.586, 20.071], [9.774, 4.33, 15.169], [7.23, 5.682, 23.756], [7.016, 3.949, 16.352], [8.98, 8.447, 21.988], [0.247, 7.101, 19.542], [9.02, 0.61, 19.496], [5.48, 3.197, 21.984], [0.237, 5.682, 23.759], [1.976, 1.723, 23.37], [10.037, 1.578, 14.957], [5.685, 0.622, 19.693], [9.197, 0.311, 16.227], [8.67, 9.502, 18.092], [0.231, 9.563, 22.264], [0.224, 0.428, 23.739], [8.982, 6.98, 23.384], [0.089, 8.617, 18.101], [7.229, 4.315, 22.281], [8.426, 1.679, 17.636], [3.727, 2.87, 23.8], [0.234, 8.126, 23.798], [2.048, 9.164, 18.339], [0.07, 1.896, 19.892], [4.949, 1.135, 14.706], [6.776, 6.242, 15.121], [7.201, 8.363, 18.696], [8.025, 5.786, 11.518], [5.618, 4.678, 15.382], [6.364, 5.09, 11.834], [9.102, 4.876, 12.462], [5.421, 3.488, 13.94], [3.516, 7.513, 14.656], [2.632, 8.49, 11.955], [7.257, 8.111, 14.145], [4.121, 5.921, 14.869], [7.889, 9.65, 15.329], [8.557, 5.617, 16.245], [1.362, 3.494, 14.109], [0.38, 5.383, 13.45], [2.014, 4.759, 18.234], [8.047, 10.048, 12.256], [3.769, 8.364, 16.197], [3.331, 2.563, 14.529]]}, "structure_after_r2SCAN": {"cell_angstrom": [10.5, 10.5, 29.0], "elements": "Si O O Si O O O O O O O O O O Si O O O O Si O Si O Si O O O Si O O Si O Si Si O O O O O Si O O Si Si Si Si Si O O O O O O Si Si O O O Si Si Si Si O O O O O O Si Si O O O O O Hf O O Hf Hf O O O Hf Hf O Hf O Hf O O Hf O O O O O O O O O O Hf Hf O Hf O Hf Hf Hf O O Hf O O O O O O O O Hf O O O O O O Hf O O Hf O Hf Hf O Hf O Hf Hf Hf O O O O O O O Ti Ti Ti O O O Ti O Lu O O Lu O Lu O O O Lu", "tags": "0110000011001011011111110101001001100110111010111110011011000011000001101222211212122212221112222212212111211111211122111211212112221111222121221111111111111111111111", "positions_angstrom": [[5.218, 5.362, 7.96], [1.005, 6.381, 11.681], [10.194, 2.015, 9.132], [4.324, 3.213, 6.071], [1.137, 1.319, 5.887], [6.629, 0.207, 6.089], [0.399, 10.289, 8.041], [4.559, 6.758, 7.401], [0.384, 4.463, 9.5], [3.25, 1.866, 12.54], [2.836, 3.386, 5.429], [2.194, 7.564, 6.617], [1.033, 8.374, 9.83], [7.838, 1.337, 8.207], [0.994, 2.992, 9.178], [8.807, 6.198, 9.842], [4.456, 1.588, 6.2], [9.074, 9.155, 9.847], [0.006, 9.101, 15.766], [0.125, 2.873, 15.002], [5.516, 5.442, 9.501], [4.27, 9.98, 9.424], [3.68, 0.807, 10.139], [7.481, 1.028, 12.128], [0.028, 6.51, 5.468], [0.91, 2.734, 16.418], [10.154, 7.907, 7.622], [1.16, 7.924, 11.391], [5.563, 3.87, 5.195], [4.366, 4.037, 7.494], [3.36, 2.182, 11.0], [4.326, 9.26, 6.248], [7.028, 4.199, 5.897], [9.402, 4.939, 9.057], [10.408, 8.761, 12.096], [3.38, 8.829, 8.613], [7.637, 2.713, 6.105], [4.882, 8.989, 10.626], [5.848, 1.172, 12.063], [1.472, 2.885, 6.166], [4.068, 6.392, 11.35], [8.01, 7.581, 11.973], [5.811, 1.785, 13.635], [0.607, 7.782, 6.299], [0.18, 7.568, 15.259], [0.201, 0.11, 6.42], [8.923, 8.872, 11.454], [1.5, 7.162, 14.376], [7.488, 1.717, 13.632], [9.041, 4.231, 18.006], [4.858, 8.076, 13.216], [1.792, 2.91, 7.757], [9.182, 0.542, 6.108], [4.944, 5.053, 10.964], [8.607, 2.155, 9.373], [9.522, 5.233, 7.518], [8.295, 3.755, 9.356], [4.252, 3.596, 10.855], [10.381, 8.952, 8.854], [7.81, 1.194, 6.605], [5.103, 0.162, 6.641], [3.623, 8.076, 7.188], [1.923, 2.61, 10.397], [8.207, 1.655, 10.852], [5.194, 0.178, 8.249], [0.514, 9.245, 5.584], [6.644, 5.122, 7.192], [0.252, 3.848, 5.692], [9.777, 5.136, 5.931], [4.166, 7.995, 11.708], [9.389, 6.925, 14.482], [8.309, 4.967, 5.209], [0.027, 9.599, 19.972], [5.404, 8.332, 21.794], [5.405, 5.613, 21.61], [1.907, 6.867, 23.192], [1.906, 5.614, 21.61], [5.455, 4.619, 18.041], [8.9, 5.749, 19.478], [5.402, 1.612, 23.183], [7.202, 9.662, 19.968], [3.652, 0.319, 23.548], [5.673, 9.706, 17.997], [7.153, 9.45, 22.08], [0.154, 4.204, 22.097], [1.901, 3.087, 21.801], [3.975, 8.577, 18.007], [7.15, 2.759, 23.617], [8.901, 1.612, 23.186], [8.904, 3.09, 21.805], [7.298, 1.719, 19.721], [3.71, 3.484, 18.061], [5.196, 2.084, 18.346], [7.153, 8.014, 23.614], [1.897, 0.363, 21.596], [8.908, 5.618, 21.616], [8.9, 0.365, 21.597], [1.906, 8.334, 21.793], [0.186, 4.515, 19.983], [0.152, 2.758, 23.619], [5.402, 0.361, 21.596], [0.275, 6.834, 16.706], [3.654, 4.202, 22.09], [1.64, 0.305, 19.34], [2.342, 2.045, 18.607], [5.409, 5.895, 19.523], [3.655, 8.015, 23.612], [1.853, 5.888, 19.58], [7.093, 3.118, 18.191], [0.431, 3.174, 18.308], [7.178, 7.046, 19.97], [5.617, 7.271, 17.993], [5.405, 6.866, 23.192], [3.693, 4.51, 19.963], [3.529, 7.036, 19.325], [3.7, 10.047, 19.767], [7.15, 0.317, 23.553], [3.657, 5.57, 23.565], [0.094, 0.217, 17.764], [8.344, 6.862, 17.827], [4.005, 3.628, 16.104], [3.655, 9.45, 22.076], [7.188, 4.47, 19.88], [9.677, 4.176, 14.992], [7.155, 5.57, 23.57], [6.928, 3.818, 16.188], [8.905, 8.336, 21.802], [0.164, 6.986, 19.366], [8.948, 0.496, 19.319], [5.404, 3.086, 21.798], [0.162, 5.571, 23.573], [1.9, 1.612, 23.184], [9.958, 1.425, 14.766], [5.613, 0.509, 19.51], [9.097, 0.18, 16.053], [8.612, 9.368, 17.927], [0.156, 9.452, 22.078], [0.149, 0.317, 23.553], [8.907, 6.869, 23.198], [0.04, 8.518, 17.929], [7.154, 4.204, 22.095], [8.353, 1.558, 17.461], [3.652, 2.76, 23.614], [0.159, 8.015, 23.612], [1.981, 9.084, 18.154], [0.002, 1.784, 19.704], [4.879, 1.031, 14.674], [6.687, 6.124, 14.994], [7.133, 8.246, 18.533], [7.952, 5.738, 11.402], [5.528, 4.574, 15.241], [6.281, 5.112, 11.871], [9.059, 4.797, 12.282], [5.323, 3.378, 13.828], [3.433, 7.42, 14.512], [2.614, 8.458, 11.966], [7.107, 7.996, 14.004], [4.033, 5.833, 14.734], [7.767, 9.512, 15.214], [8.476, 5.487, 16.072], [1.26, 3.352, 13.908], [0.318, 5.281, 13.3], [1.921, 4.63, 18.052], [8.038, 10.001, 12.224], [3.682, 8.262, 16.049], [3.184, 2.383, 14.506]]}, "run_times": ["melt and quench of 2 cells with the learned potential PET-MAD, 64 runs (166 atoms): 2,174 to 5,168 s each on 4 vCPUs (AMD EPYC, Intel Xeon).", "r²SCAN relaxation, 128 runs (166 atoms): 127 to 1,199 s each on 16 vCPUs (AMD EPYC, Intel Xeon).", "HSE06 single point, 3 runs (166 atoms): 508 to 997 s each on 16 vCPUs (AMD EPYC, Intel Xeon)."]}